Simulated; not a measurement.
{"formula": "Y2CoRuGa", "space_group": "Imm2", "property": "relaxed structure and formation energy", "method": {"name": "r²SCAN", "program": "dft", "known_error": "On magnetic metals in our tests, it missed measured formation enthalpies by 0.08 eV per atom and volumes by 2% on average. Its competing phases and elements may have used any of our builds. Put on one zero, their energies agreed within 0.13 meV per atom in nine of ten, but about one magnetic run in fifty ended in another state."}, "notes": ["A learned potential took the relaxation's first steps, and DFT finished it. No distortion of lower symmetry was looked for, except any that an order of spins or orbitals brings, so the crystal may be unstable against one.", "The hull is built from a list of measured and predicted phases of these elements, in the same method. Most of those were relaxed by a learned potential and then loosely by DFT, which in a few left the potential's cell as it was.", "In our tests the cohesive energies of 22 transition metals missed by 0.4 eV per atom on average, and a compound carries its elements' errors in proportion.", "The states at the Fermi level are averaged over about 0.1 eV.", "Our list of phases has no other structure of this formula, so none was compared.", "r²SCAN puts the magnetic metals Cr, Fe and Co too low in energy beside many of their compounds, so one that has been made can seem unstable, most of all where that element is among its competing phases. In our tests, the formation energies of CoSb, Co₂P, Zr₂Co, HfCo₂, FeGe, FeSi and Cr₃Si lay about 0.1 to 0.2 eV per atom above measured ones, but those of Pt's alloys with Cr or Fe (CrPt₃, FePt, FePt₃ and Fe₃Pt) lay about as far below.", "r²SCAN can give a metal moments that are too large, or that the real one lacks, and can choose the wrong order."], "values": {"formation_energy_eV_per_atom": -0.413, "energy_above_hull_meV_per_atom": 50, "cohesive_energy_eV_per_atom": 4.83, "band_gap_eV": 0.0, "states_at_fermi_level_per_eV_per_atom": 0.64, "unenhanced_sommerfeld_coefficient_mJ_per_K2_per_mol_of_atoms": 1.51, "density_g_per_cm3": 6.95, "volume_Å3_per_atom": 19.46, "magnetic_order": "ferromagnetic", "kind_of_order_is_decided_in_this_method": true, "net_moment_μB_per_formula_unit": 1.51, "dimensions_of_bonding": 3, "is_polar": true, "nearest_neighbours_Å": {"Co–Ru": 2.44, "Co–Ga": 2.51, "Y–Co": 2.95}, "neighbours": {"Y": "3 Co (1 at 2.95 and 2 at 3.02 Å), 3 Ru (2 at 2.95 and 1 at 3.03 Å), 4 Ga (1 at 3.15, 1 at 3.16 and 2 at 3.37 Å) and 5 Y (1 at 3.42 and 4 at 3.51 Å)", "Co": "2 Ru at 2.44 and 2.86 Å, 2 Ga at 2.51 Å and 6 Y (2 at 2.95 and 4 at 3.02 Å)", "Ru": "2 Co at 2.44 and 2.86 Å, 2 Ga at 2.61 Å and 6 Y (4 at 2.95 and 2 at 3.03 Å)", "Ga": "2 Co at 2.51 Å, 2 Ru at 2.61 Å and 8 Y (2 at 3.15, 2 at 3.16 and 4 at 3.37 Å) [icosahedron]"}, "lowest_mixture_of_other_formulas": [{"formula": "Y3Ru2Ga2", "space_group": "Pbcm", "share_of_atoms": 0.525, "formation_energy_eV_per_atom": -0.591, "structure_is_from": "Alexandria"}, {"formula": "Y3Co8", "space_group": "Im-3m", "share_of_atoms": 0.275, "formation_energy_eV_per_atom": -0.14, "structure_is_by_analogy": true}, {"formula": "Y5Ru3Ga2", "space_group": "I2_13", "share_of_atoms": 0.167, "formation_energy_eV_per_atom": -0.531, "structure_is_by_analogy": true}, {"formula": "YGa", "space_group": "Cmcm", "share_of_atoms": 0.033, "formation_energy_eV_per_atom": -0.764, "structure_is_from": "the Materials Project"}], "energy_above_that_mixture_meV_per_atom": 50}, "structure": {"cell": {"a": 4.235, "b": 8.664, "c": 5.304}, "sites": [["Y", "4d", 0, 0.3027, 0], ["Co", "2a", 0, 0, 0.2533], ["Ru", "2a", 0, 0, 0.7138], ["Ga", "2b", 0, 0.5, 0.5002]], "relaxed_in": "r²SCAN", "before_relaxation": {"source": "a calculated one from the Open Quantum Materials Database", "space_group": "Imm2", "cell": {"a": 4.096, "b": 8.48, "c": 5.574}, "sites": [["Y", "4d", 0, 0.2919, 0], ["Co", "2a", 0, 0, 0.2684], ["Ru", "2a", 0, 0, 0.7003], ["Ga", "2b", 0, 0.5, 0.5039]]}}, "notes_on_the_results": {"notes": ["The formation energy is relative to hcp Y (ferromagnetic in r²SCAN, unlike the real metal; the moments lower that metal by about 40 meV per Y atom), ferromagnetic fcc Co (lower in r²SCAN than its usual form), hcp Ru and α-Ga."]}, "run_times": {"relaxation_and_ground_state": ["The learned potential PET-OMat, first guess at the structure, which DFT may not use (5 atoms): 7 s on 4 vCPUs (AMD EPYC).", "r²SCAN single point, 10 runs: from 9 s (5 atoms, 96 k-points, spin-polarised) to 43 s (5 atoms, 960 k-points, spin-polarised) on 4 vCPUs (AMD EPYC), summing to 3.3 min.", "r²SCAN single point, 6 runs (spin-polarised): from 11 s (10 atoms, 216 k-points, light settings) to 70 s (20 atoms, 240 k-points) on 16 vCPUs (AMD EPYC), summing to 2.9 min.", "r²SCAN relaxation, 3 runs (spin-polarised): from 25 s (10 atoms, 180 k-points, 6 steps) to 71 s (20 atoms, 112 k-points, 5 steps) on 16 vCPUs (AMD EPYC), summing to 2.0 min.", "r²SCAN single point with band energies (5 atoms, 960 k-points, bands at 331 k-points, spin-polarised): 22 s on 16 vCPUs (AMD EPYC).", "Together these used 98 vCPU-minutes."]}}